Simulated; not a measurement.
{"reaction": "Mo(PF3)4 → Mo(PF3)3 + PF3", "what": "Loss of PF3 from tetrakis(trifluorophosphine)molybdenum as a neutral molecule, in the gas", "ligands": {"PF3": "trifluorophosphine"}, "about": "Each species is calculated as one uncharged molecule in vacuum, in its lowest form found, whatever its form in a real solid, liquid or vapour. Molecules are chosen to fill series, and some have never been made.", "series": ["Loss of PF3 from M(PF3)4 as a neutral molecule, in the gas", "Loss of PF3 from Mo(PF3)ₙ as a neutral molecule, in the gas"], "method": {"program": "The DFT code, in Gaussian basis sets, with all electrons and scalar relativity (X2C).", "structures": "Shapes, conformers and spins were searched with the learned potential OrbMol-v2. The lowest few of each spin were then relaxed in PBE0-D3(BJ), which also gave the harmonic vibrations. That used x2c-TZVPPall on C and H, and the energies' basis on other atoms.", "energies": "Single points on those structures, each with a search for lower electronic states, in x2c-TZVPPall (quadruple zeta from K on) with added diffuse functions, and with no counterpoise correction. Open shells are unrestricted, and so is a singlet where that lowers it. Each species has the spin that is lowest in ωB97M-V, which is the main method. ωB97M(2) is a double hybrid. Its second-order term can fail badly for a partly filled d shell, above all in the first row.", "CCSD(T)": "On restricted Hartree–Fock orbitals, in x2c-TZVPPall, plus MP2's change on going to x2c-QZVPPall with added diffuse functions. Hf to Hg instead have cc-pwCVTZ-PP and cc-pwCVQZ-PP, with core potentials. The valence is correlated, with any shells just under it, and the rest is frozen. It isn't extrapolated to a complete basis.", "thermal_terms": "An ideal gas at 1 bar, of rigid rotors with PBE0-D3(BJ)'s unscaled harmonic vibrations. The entropy of modes under about 100 cm⁻¹ is damped by Grimme's formula. Only one conformer counts, so entropies and free energies of floppy molecules are rough. All the methods share these terms, and the spin–orbit shift.", "charges_and_bond_orders": "Intrinsic charges and spin populations come from the DFT code's own form of intrinsic atomic orbitals, and bond orders are Wiberg–Mayer indices in similar orbitals.", "spin_orbit_coupling": "Its shift is that of self-consistent two-component PBE0, in a triple-zeta basis with spin–orbit core potentials on heavy atoms. A light degenerate radical has its first-order lowering instead, and a free F, Cl or Br atom has its hydride's shift plus that lowering (an atom's from the DFT code's built-in PBE atom)."}, "check_against_measurements": "On 25 measured binding enthalpies of neutral ligands (mostly CO on transition metals, and amines and ethers on group 13), ωB97M-V is off by a mean of 13 kJ/mol (12%), and misses the marks that were set beforehand. Its changes between like molecules are 52% off, and 23 of the 27 clear ones have the right sign. The other methods' mean errors are PBE0-D3(BJ) 14% (a miss), r²SCAN-D4 17% (a miss), ωB97M(2) 27% (a miss), CCSD(T) 9.9% on 18. CCSD(T)'s leaves out 2 cases with a free Cu atom or opposed spins, withheld by a rule made after this check showed that such values can be far off.", "check_of_the_search": "Of 139 random reactions that were searched again, with 2.5 times the effort and other random starts, 0 of 263 species and 2 of 32 saddles came out over 4 kJ/mol lower. The largest fall in a barrier was 41 kJ/mol (13%). The reaction enthalpies moved by a mean of 0.1 kJ/mol (0.04%). That leaves out 1 whose repeat hadn't ended.", "products_less_reactants": {"enthalpy_at_298_K_kJ_per_mol": {"ωB97M-V": 139.0, "PBE0-D3(BJ)": 152.5, "r²SCAN-D4": 150.9, "ωB97M(2)": 147.5, "CCSD(T)": 141.2}, "agreement": "The 5 values agree on its sign. They span 13 kJ/mol, or 10% of ωB97M-V's.", "its_parts_kJ_per_mol": {"ωB97M-V electronic energy": 145.3, "spin–orbit shift": 0.0, "PBE0-D3(BJ) zero-point energy": -5.1, "heating to 298 K": -1.3}, "PBE0-D3(BJ)_entropy_at_298_K_J_per_mol_K": 168, "ωB97M-V_Gibbs_energy_at_1_bar_kJ_per_mol": {"298 K": 89, "500 K": 53, "700 K": 17}, "D3(BJ)_dispersion's_part_of_PBE0's_value_kJ_per_mol": 19.2}, "the_broken_bond_in_PBE0-D3(BJ)": {"ligand": "PF3", "distances_Å": {"Mo–P": 2.345}, "bond_order": 0.75, "relaxed_force_constant_N_per_m": 152, "ligand's_intrinsic_charge_e": 0.11, "ligand's_Bader_charge_e": -0.12, "electronic_energy_to_part_the_unrelaxed_fragments_kJ_per_mol": 180, "their_relaxation_afterwards_kJ_per_mol": {"the rest": -21, "the ligand": -1}}, "ceilings_on_the_rate": {"method": "A rough ceiling, as no path was searched: the equilibrium constant, times the rate at which the two products would rejoin if every collision of hard spheres 5 Å across did so, and at most kT/h. A barrier to rejoining, a change of spin or the need to line up makes the real rate lower, perhaps by powers of ten. It's the forward rate alone, in the high-pressure limit, so a small molecule at a reactor's pressure can be far slower, and a surface far faster. The rates aren't checked against measurements, and an error of 10 kJ/mol changes one 8-fold at 300 °C. The methods share their entropies, whose error can be tenfold too, and isn't in the spread.", "200 °C": {"log10_of_the_rate_per_s": {"ωB97M-V": 3.3, "PBE0-D3(BJ)": 1.8, "r²SCAN-D4": 2.0, "ωB97M(2)": 2.4, "CCSD(T)": 3.1}, "spread_across_methods_in_powers_of_ten": 1.5, "in_ωB97M-V": {"set_by": "the products' parting", "ΔH_kJ_per_mol": 137, "log10_of_the_prefactor_of_exp(−ΔH/RT)_per_s": 18.4}}, "300 °C": {"log10_of_the_rate_per_s": {"ωB97M-V": 6.0, "PBE0-D3(BJ)": 4.8, "r²SCAN-D4": 4.9, "ωB97M(2)": 5.2, "CCSD(T)": 5.8}, "spread_across_methods_in_powers_of_ten": 1.2, "in_ωB97M-V": {"set_by": "the products' parting", "ΔH_kJ_per_mol": 135, "log10_of_the_prefactor_of_exp(−ΔH/RT)_per_s": 18.3}}, "400 °C": {"log10_of_the_rate_per_s": {"ωB97M-V": 7.9, "PBE0-D3(BJ)": 6.8, "r²SCAN-D4": 7.0, "ωB97M(2)": 7.2, "CCSD(T)": 7.7}, "spread_across_methods_in_powers_of_ten": 1.0, "in_ωB97M-V": {"set_by": "the products' parting", "ΔH_kJ_per_mol": 133, "log10_of_the_prefactor_of_exp(−ΔH/RT)_per_s": 18.2}}}, "species": [{"species": "Mo(PF3)4", "name": "tetrakis(trifluorophosphine)molybdenum", "formula": "F12MoP4", "spin": "singlet", "spins_tried": ["singlet", "triplet", "quintet"], "starts_relaxed": {"by the learned potential": 42, "by DFT, until clearly higher": 6}, "in_PBE0-D3(BJ)": {"bonds_to_the_centre": [{"ligand": "PF3", "count": 2, "distances_Å": {"Mo–P": 2.345}, "bond_order": 0.75, "relaxed_force_constant_N_per_m": 152, "ligand's_intrinsic_charge_e": 0.11}, {"ligand": "PF3", "count": 2, "distances_Å": {"Mo–P": 2.216}, "bond_order": 1.2, "relaxed_force_constant_N_per_m": 277, "ligand's_intrinsic_charge_e": 0.11}], "angles_degrees": {"P–Mo–P": [89, 90, 179]}, "centre's_charge_e": {"intrinsic": -0.43, "Bader": 0.6}, "dipole_moment_D": 3.6, "highest_filled_level_eV": -7.29, "orbital_gap_eV": 4.14, "zero_point_energy_kJ_per_mol": 113.5, "entropy_at_298_K_J_per_mol_K": 611, "strongest_harmonic_infrared_bands_[cm⁻¹,km/mol]": [[493, 373], [844, 992], [875, 1227], [922, 421], [966, 234]], "atoms_Å": "Mo 0.000 0.000 0.000; F -2.991 -1.433 -0.686; P -2.278 -0.461 0.315; F -3.336 0.673 0.300; F -2.729 -1.160 1.642; F -1.477 2.502 1.594; P -0.140 1.712 1.399; F 0.143 1.446 2.925; F 0.786 2.966 1.255; F 3.290 -0.011 0.805; P 2.284 0.425 -0.314; F 3.015 -0.248 -1.526; F 2.811 1.869 -0.524; F -0.600 0.771 -3.116; P -0.497 1.374 -1.666; F -1.845 2.168 -1.697; F 0.429 2.582 -2.034"}}, {"species": "Mo(PF3)3", "name": "tris(trifluorophosphine)molybdenum", "formula": "F9MoP3", "spin": "singlet", "spins_tried": ["singlet", "triplet", "quintet"], "starts_relaxed": {"by the learned potential": 42, "by DFT, until clearly higher": 6}, "in_PBE0-D3(BJ)": {"bonds_to_the_centre": [{"ligand": "PF3", "count": 3, "distances_Å": {"Mo–P": 2.197}, "bond_order": 1.25, "relaxed_force_constant_N_per_m": 289, "ligand's_intrinsic_charge_e": 0.12}], "angles_degrees": {"P–Mo–P": [88, 89]}, "centre's_charge_e": {"intrinsic": -0.35, "Bader": 0.55}, "dipole_moment_D": 5.56, "highest_filled_level_eV": -7.12, "orbital_gap_eV": 4.47, "zero_point_energy_kJ_per_mol": 86.0, "entropy_at_298_K_J_per_mol_K": 505, "strongest_harmonic_infrared_bands_[cm⁻¹,km/mol]": [[529, 262], [839, 557], [851, 729], [876, 498], [962, 356]], "atoms_Å": "Mo 0.000 0.000 0.000; F 1.712 2.308 -1.546; P 0.325 1.562 -1.510; F 0.297 1.159 -3.032; F -0.569 2.835 -1.642; F -0.950 1.199 2.882; P -0.308 1.580 1.495; F -1.174 2.854 1.239; F 0.950 2.327 2.079; F -2.939 1.422 -0.629; P -2.147 0.088 -0.458; F -2.670 -0.606 -1.771; F -3.163 -0.603 0.528"}}, {"species": "PF3", "name": "phosphorus trifluoride", "formula": "F3P", "smiles": "FP(F)F", "spin": "singlet"}], "run_times": ["search over shapes, conformers and spins, with the learned potential OrbMol-v2, 3 runs (4 to 17 atoms): 13 to 177 s each on 4 vCPUs (AMD EPYC, Intel Xeon).", "PBE0-D3(BJ) relaxations and vibrations, in the DFT code (17 atoms): 1,654 s on 16 vCPUs (AMD EPYC).", "single points in four functionals, with PBE0's charges and bond orders, in the DFT code (17 atoms): 320 s on 16 vCPUs (AMD EPYC).", "PBE0-D3(BJ) relaxations and vibrations, in the DFT code (13 atoms): 1,857 s on 8 vCPUs (AMD EPYC).", "single points in four functionals, with PBE0's charges and bond orders, in the DFT code (13 atoms): 321 s on 8 vCPUs (AMD EPYC).", "PBE0-D3(BJ) relaxations and vibrations, in the DFT code (4 atoms): 23 s on 4 vCPUs (AMD EPYC).", "single points in four functionals, with PBE0's charges and bond orders, in the DFT code (4 atoms): 13 s on 4 vCPUs (AMD EPYC).", "PBE0 single points without and with spin–orbit coupling, in the DFT code, 2 runs (13 to 17 atoms): 28 to 51 s each on 8 vCPUs (AMD EPYC).", "CCSD(T) in a triple-zeta basis, and MP2 in a quadruple-zeta one, in the DFT code, 2 runs (13 to 17 atoms): 33 to 61 s each on one H100.", "PBE0 single points without and with spin–orbit coupling, in the DFT code (4 atoms): 4 s on 4 vCPUs (AMD EPYC).", "CCSD(T) in a triple-zeta basis, and MP2 in a quadruple-zeta one, in the DFT code (4 atoms): 8 s on 4 vCPUs (AMD EPYC).", "PBE0-D3(BJ) single points of the two unrelaxed fragments, in the DFT code (13 atoms): 41 s on 8 vCPUs (AMD EPYC)."]}